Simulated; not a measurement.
{"formula": "Co2Pt", "space_group": "Pnma", "property": "band gap", "method": {"name": "HSE06, without phonons or spin–orbit coupling", "program": "dft", "known_error": "In our tests HSE06 closed several narrow gaps, of up to 0.3 eV, and an optical one of 0.75 eV. A zero can also be false where the real crystal has a lower symmetry."}, "notes": ["The remaining notes are on the crystal's structure and ground state.", "r²SCAN puts the magnetic metals Cr, Fe and Co too low in energy beside many of their compounds, so one that has been made can seem unstable, most of all where that element is among its competing phases.", "r²SCAN can give a metal moments that are too large, or that the real one lacks, and can choose the wrong order."], "values": {"band_gap_eV": 0.0}, "structure": {"cell": {"a": 5.188, "b": 3.75, "c": 7.731}, "sites": [["Co", "4c", 0.1098, 0.25, 0.2415], ["Co", "4c", 0.12, 0.25, 0.9198], ["Pt", "4c", 0.1333, 0.25, 0.5884]], "relaxed_in": "r²SCAN", "starting_structure": "a calculated one from the Alexandria database"}, "ground_state": {"method": "r²SCAN", "program": "dft", "energy_above_hull_meV_per_atom": 40, "band_gap_eV": 0.0, "band_gap_with_spin_orbit_eV": 0.0, "magnetic_order": "ferromagnetic"}, "notes_on_the_results": {"notes": ["Neither spin has a gap at the Fermi level in HSE06."]}, "run_times": {"this_property": ["HSE06 single point with band energies (12 atoms, 108 k-points, bands at 13 k-points, spin-polarised): 41 min on 16 vCPUs (AMD EPYC).", "HSE06 single point, with its SCF unconverged (12 atoms, 108 k-points, spin-polarised): 2.2 min on 16 vCPUs (AMD EPYC).", "HSE06 single point (12 atoms, 108 k-points, spin-polarised): 26 min on 16 vCPUs (AMD EPYC).", "Together these used 18 vCPU-hours."]}}